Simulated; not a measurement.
{"formula": "Rb3HSe2O8", "space_group": "C2/m", "property": "spin–orbit splittings at the band edges", "method": {"name": "r²SCAN with spin–orbit coupling", "program": "dft", "known_error": "In our tests on 11 semiconductors with no atom heavier than tellurium, r²SCAN's split-off energies were typically 5% under the measured ones (in Carrier and Wei, arXiv:cond-mat/0403409), while its gaps are usually too narrow, and its spin splittings have had only one test against measurement (Sakano et al., arXiv:1205.3005)."}, "notes": ["The bands, and so the gap, were made self-consistent with spin–orbit coupling, with no atom moved.", "The crystal has an inversion, which with time reversal keeps every level twofold, so no band's spins are split.", "The remaining notes are on the crystal's structure and ground state.", "The gap in r²SCAN is typically 20 to 30% too narrow, by our tests."], "values": {"r²SCAN_gap_without_the_coupling_eV": 4.69, "r²SCAN_gap_with_the_coupling_eV": 4.69, "valence_top_at": "Γ", "conduction_bottom_at": "Γ", "valence_spin_splitting_meV": 0, "valence_spin_splitting_coefficient_α_eV_Å": 0, "conduction_spin_splitting_meV": 0, "conduction_spin_splitting_coefficient_α_eV_Å": 0}, "structure": {"cell": {"a": 10.477, "b": 6.046, "c": 8.218, "beta": 113.29}, "sites": [["Rb", "2a", 0, 0, 0], ["Rb", "4i", 0.1974, 0, 0.6078], ["H", "2b", 0, 0.5, 0], ["Se", "4i", 0.4273, 0, 0.236], ["O", "4i", 0.2816, 0, 0.2635], ["O", "4i", 0.3886, 0, 0.0136], ["O", "8j", 0.0189, 0.2756, 0.3128]], "relaxed_in": "r²SCAN", "starting_structure": "a calculated one from the Materials Project"}, "ground_state": {"method": "r²SCAN", "program": "dft", "energy_above_hull_meV_per_atom": 0, "magnetic_order": "none"}, "notes_on_the_results": {"notes": ["Without the coupling, neither edge is a threefold level that lies clear of the other bands, so no split-off energy is given."]}, "run_times": {"this_property": ["r²SCAN+SOC single point with band energies (14 atoms, 48 k-points, with a search for the band edges over many further k-points): 16 s on 16 vCPUs (Intel Xeon)."]}}